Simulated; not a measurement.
{"material": "amorphous SiO₂/largely crystalline HfO₂ with an oxide layer of 50% Dy and 50% Lu", "family": "dipole layers between amorphous silica and largely crystalline hafnia", "design": {"dopant": "Lu", "codopant": "Dy", "share": 50}, "added_cations_1e14_per_cm2": {"Dy": 3.63, "Lu": 3.63}, "method": "Learned potentials made this structure. NEP89 quenched the two films, and PET-MAD relaxed them, and then, with every mass set to 25 u, melted the middle of the stack at 5000 K, held it at 3200 K for 4.5 ps, cooled it to 1400 K in 9 ps and then to 100 K, and relaxed it. r²SCAN in our DFT code at 500 eV (PAW, Γ point, dipole correction) then relaxed it for up to 12 steps, towards 0.12 eV/Å. Atoms tagged 0 stayed where the potentials put them, and those tagged 2 moved as one body. The undoped stacks' and crystalline oxides' values were calculated beforehand in our DFT code, with the same PAW files. A threshold shift is the vacuum step of a blank, which is the same stack with a layer of HfO₂, less this stack's. The learned potential is poor for open 4f shells, so it melted Y in place of Dy, and only the DFT relaxation tells the two apart. There Dy is trivalent, with its 4f electrons held in the core, so their levels are left out of the gap.", "check_against_measurements": "This method missed its check: for six elements, differences between mean shifts were 0.32 V off, where 0.25 was allowed and predicting no change gives 0.44. That supports a large change's direction, and not its size. The other quantities are unchecked. Measured with Dy alone, in other stacks: about −0.25 V from a 1 nm cap, of which an unknown share reached the interface (Van Elshocht et al., Journal of Vacuum Science and Technology B 27, 209, 2009). No measured shift was compared for Lu.", "limits": "There is no silicon channel, gate metal or fixed charge, and the layer was put at the interface by hand. The potentials have no explicit long-range electrostatics. PET-MAD's energies favour large dipoles more than r²SCAN's do, so it probably exaggerates differences between layers. The slab's free faces can set its gap. The melt's height is fixed by an assumed volume for each oxide, which the added thickness mostly repeats.", "note": "This is one small glass. Its step scatters from glass to glass by 0.6 to 1.2 V, depending on the layer, so only the mean of many is a prediction. A state's shares are as our DFT code divides it among the atoms, and another division would give other shares.", "caution": "Some of these results are doubtful; see the notes after them.", "zero_of_the_shifts": "The blank only adds HfO₂ to HfO₂, which should shift nothing, yet its vacuum step lies 0.26 ± 0.05 V from that of the stack with no layer, for an unknown cause. So the zero of these shifts is unsure by about that much, and those from the blank were mostly more negative than the measured ones.", "threshold_shift_of_all_cells_V": {"mean": -0.386, "standard_error": 0.072, "cells": 128, "mean_from_the_stack_with_no_layer": -0.121}, "r2SCAN": {"vacuum_step_hafnia_less_silica_eV": -1.595, "slab_gap_eV": 4.169, "highest_filled_state_shares": {"O": 0.89, "Si": 0.0, "Hf": 0.01, "Lu": 0.09, "Dy": 0.01}, "lowest_empty_state_shares": {"O": 0.5, "Si": 0.0, "Hf": 0.46, "Lu": 0.03, "Dy": 0.01}, "threshold_shift_V": 0.568, "largest_force_left_eV_per_angstrom": 0.061, "dopants": {"Dy": {"effective_coordination_number": 5.38, "oxygen_bond_angstrom": 2.275, "share_of_its_oxygens_on_Si": 0.52, "share_of_its_oxygens_on_Hf": 0.57}, "Lu": {"effective_coordination_number": 4.57, "oxygen_bond_angstrom": 2.17, "share_of_its_oxygens_on_Si": 0.24, "share_of_its_oxygens_on_Hf": 0.65}}, "Si_O_Si_bridges": 42, "oxygens_on_one_Si": 12, "O_O_bonds": 0}, "structure_from_the_learned_potentials": {"cell_angstrom": [10.5, 10.5, 29.0], "elements": "O Si O Si O O O O O O Si O Si O O O O Si O Si O O O Si O O Si O O O O Si Si Si O O Si O Si O O O O O O O Si Si Si O Si O Si Si O Si O O O O Si O Si Si O O O O O O Si O O Hf O O O O O O O Hf O O Hf O O Hf Hf Hf Hf O O O O O Hf O O O O O Hf O Hf Hf Hf O Hf O Hf Hf O O O Hf O Hf Hf O O O O Hf O O O O O O Hf O O Hf O O Hf O O Hf Hf O O O O Lu O O Dy O O O O Dy O Dy Lu Lu O O O O Lu Dy", "tags": "10001100010110110101101110011001111100011100111000100111100001000000010011211212221112221112221121211221212112211211211221221222211222112112221111111111111111111111", "positions_angstrom": [[1.5, 3.157, 10.356], [8.499, 0.38, 6.518], [6.005, 5.307, 8.111], [9.253, 5.872, 7.053], [0.265, 3.808, 12.482], [7.174, 3.615, 9.656], [2.183, 1.842, 8.299], [8.112, 10.235, 7.962], [0.698, 2.908, 6.379], [6.28, 9.042, 9.566], [9.8, 2.844, 7.226], [10.126, 7.488, 10.617], [0.999, 1.882, 9.455], [5.594, 0.103, 7.492], [2.813, 4.67, 12.258], [8.814, 2.54, 11.214], [1.512, 9.627, 7.968], [6.323, 7.935, 10.755], [10.091, 1.973, 8.562], [8.999, 6.535, 9.927], [4.634, 4.134, 10.095], [7.318, 10.379, 5.506], [6.864, 1.013, 9.824], [1.776, 3.489, 11.914], [4.842, 7.139, 10.846], [7.854, 5.862, 6.221], [1.434, 7.113, 6.204], [9.046, 0.018, 12.102], [2.864, 8.62, 9.877], [1.994, 0.681, 5.939], [9.397, 4.352, 7.592], [2.856, 10.326, 16.168], [0.128, 0.099, 11.992], [1.952, 1.482, 14.07], [3.058, 0.587, 17.613], [6.28, 2.601, 11.885], [5.011, 2.874, 6.304], [5.503, 6.865, 6.003], [4.252, 7.87, 6.011], [7.483, 6.842, 10.42], [1.317, 9.804, 16.186], [0.754, 0.749, 10.627], [9.069, 6.907, 8.317], [4.816, 9.271, 5.295], [2.212, 7.087, 11.724], [3.782, 9.062, 12.383], [9.284, 4.015, 11.754], [2.5, 8.381, 8.36], [2.096, 2.129, 6.695], [8.59, 2.023, 6.496], [3.491, 8.039, 11.23], [5.71, 4.23, 5.722], [5.738, 3.947, 8.987], [0.608, 7.564, 11.89], [9.397, 5.064, 10.504], [7.281, 2.339, 10.64], [0.263, 6.614, 13.139], [1.685, 7.072, 7.824], [0.053, 6.23, 6.086], [9.991, 10.393, 6.212], [1.025, 9.971, 6.438], [2.483, 2.289, 12.789], [6.66, 10.376, 8.674], [6.28, 5.552, 6.51], [3.852, 8.416, 7.478], [5.303, 1.534, 5.422], [3.381, 3.003, 6.269], [5.571, 2.79, 7.848], [1.128, 8.597, 5.609], [0.589, 0.772, 13.47], [5.718, 0.02, 5.869], [2.946, 6.941, 5.518], [1.494, 5.906, 17.796], [4.416, 9.34, 18.369], [6.388, 9.415, 21.885], [4.209, 9.4, 16.235], [1.506, 4.864, 14.884], [6.385, 4.168, 21.886], [4.391, 7.902, 19.793], [8.138, 3.842, 23.697], [8.137, 9.094, 23.698], [4.636, 5.283, 22.18], [1.262, 5.33, 20.162], [10.174, 4.114, 16.909], [9.61, 8.431, 19.854], [9.886, 9.416, 21.882], [1.144, 1.4, 23.645], [8.136, 0.031, 22.172], [8.252, 3.141, 17.057], [1.021, 7.721, 16.725], [5.802, 5.551, 15.461], [9.89, 1.442, 21.69], [4.638, 1.4, 23.644], [2.884, 4.169, 21.887], [4.161, 4.711, 16.511], [6.338, 0.205, 14.006], [4.638, 0.03, 22.172], [4.301, 0.22, 19.871], [1.135, 3.84, 23.705], [6.414, 2.908, 17.756], [1.027, 8.062, 20.114], [6.387, 6.692, 21.695], [2.886, 7.946, 23.276], [8.628, 10.291, 20.011], [2.886, 2.693, 23.272], [2.388, 6.2, 13.784], [9.887, 2.696, 23.273], [8.546, 2.25, 15.241], [9.765, 1.443, 19.532], [1.132, 9.093, 23.699], [1.137, 5.281, 22.179], [0.024, 4.492, 18.866], [6.126, 5.917, 17.726], [2.889, 1.446, 21.684], [0.917, 2.748, 19.009], [2.483, 6.941, 19.583], [4.632, 3.84, 23.7], [5.038, 4.183, 18.272], [6.187, 6.969, 19.45], [9.89, 4.165, 21.886], [8.13, 1.403, 23.642], [1.024, 0.404, 19.98], [1.143, 6.653, 23.648], [1.135, 0.032, 22.171], [6.306, 8.62, 18.183], [2.891, 6.696, 21.692], [2.885, 9.421, 21.89], [9.886, 6.692, 21.695], [8.139, 6.652, 23.65], [8.754, 9.46, 15.358], [2.721, 1.465, 19.476], [6.385, 1.443, 21.686], [4.638, 9.09, 23.698], [6.388, 7.944, 23.277], [8.867, 3.405, 19.217], [2.682, 8.24, 18.004], [9.887, 7.948, 23.274], [4.438, 6.321, 13.86], [4.817, 5.337, 19.956], [6.385, 2.695, 23.27], [8.139, 5.282, 22.177], [4.637, 6.65, 23.654], [2.223, 7.584, 15.139], [3.368, 3.137, 18.562], [6.537, 7.465, 15.192], [7.896, 9.492, 13.439], [9.234, 1.329, 17.63], [3.109, 0.483, 14.661], [10.022, 0.622, 15.762], [7.678, 4.776, 15.862], [9.919, 8.594, 17.917], [6.558, 8.4, 12.274], [8.235, 6.977, 19.551], [4.938, 8.869, 14.16], [8.357, 4.466, 12.988], [9.722, 5.084, 14.727], [2.106, 3.923, 16.642], [8.085, 7.971, 16.688], [1.428, 2.174, 15.441], [0.755, 9.124, 12.2], [5.623, 3.969, 14.184], [9.827, 6.87, 15.958], [6.862, 2.312, 13.894], [5.027, 4.66, 12.127]]}, "structure_after_r2SCAN": {"cell_angstrom": [10.5, 10.5, 29.0], "elements": "O Si O Si O O O O O O Si O Si O O O O Si O Si O O O Si O O Si O O O O Si Si Si O O Si O Si O O O O O O O Si Si Si O Si O Si Si O Si O O O O Si O Si Si O O O O O O Si O O Hf O O O O O O O Hf O O Hf O O Hf Hf Hf Hf O O O O O Hf O O O O O Hf O Hf Hf Hf O Hf O Hf Hf O O O Hf O Hf Hf O O O O Hf O O O O O O Hf O O Hf O O Hf O O Hf Hf O O O O Lu O O Dy O O O O Dy O Dy Lu Lu O O O O Lu Dy", "tags": "10001100010110110101101110011001111100011100111000100111100001000000010011211212221112221112221121211221212112211211211221221222211222112112221111111111111111111111", "positions_angstrom": [[1.481, 3.223, 10.301], [8.499, 0.38, 6.518], [6.005, 5.307, 8.111], [9.253, 5.872, 7.053], [0.286, 3.899, 12.437], [7.183, 3.625, 9.641], [2.183, 1.842, 8.299], [8.112, 10.235, 7.962], [0.698, 2.908, 6.379], [6.272, 9.034, 9.537], [9.8, 2.844, 7.226], [10.05, 7.566, 10.628], [1.001, 1.914, 9.442], [5.594, 0.103, 7.492], [2.846, 4.755, 12.179], [8.835, 2.585, 11.203], [1.512, 9.627, 7.968], [6.301, 7.917, 10.709], [10.091, 1.973, 8.562], [8.983, 6.557, 9.915], [4.629, 4.127, 10.084], [7.318, 10.379, 5.506], [6.876, 1.016, 9.822], [1.792, 3.587, 11.843], [4.813, 7.139, 10.798], [7.854, 5.862, 6.221], [1.434, 7.113, 6.204], [9.038, 0.052, 12.087], [2.886, 8.698, 9.852], [1.994, 0.681, 5.939], [9.397, 4.352, 7.592], [2.878, 10.457, 16.055], [0.12, 0.151, 11.961], [1.952, 1.597, 13.982], [3.055, 0.745, 17.483], [6.303, 2.625, 11.86], [5.011, 2.874, 6.304], [5.503, 6.865, 6.003], [4.252, 7.87, 6.011], [7.45, 6.809, 10.392], [1.346, 9.922, 16.042], [0.77, 0.788, 10.61], [9.069, 6.907, 8.317], [4.816, 9.271, 5.295], [2.18, 7.131, 11.633], [3.764, 9.07, 12.352], [9.299, 4.077, 11.704], [2.5, 8.381, 8.36], [2.096, 2.129, 6.695], [8.59, 2.023, 6.496], [3.484, 8.067, 11.186], [5.71, 4.23, 5.722], [5.738, 3.947, 8.987], [0.592, 7.635, 11.852], [9.44, 5.09, 10.431], [7.308, 2.35, 10.621], [0.279, 6.693, 13.109], [1.685, 7.072, 7.824], [0.053, 6.23, 6.086], [9.991, 10.393, 6.212], [1.025, 9.971, 6.438], [2.501, 2.378, 12.695], [6.66, 10.376, 8.674], [6.28, 5.552, 6.51], [3.852, 8.416, 7.478], [5.303, 1.534, 5.422], [3.381, 3.003, 6.269], [5.571, 2.79, 7.848], [1.128, 8.597, 5.609], [0.593, 0.868, 13.403], [5.718, 0.02, 5.869], [2.946, 6.941, 5.518], [1.53, 6.049, 17.662], [4.456, 9.5, 18.25], [6.408, 9.615, 21.732], [4.239, 9.55, 16.135], [1.574, 4.968, 14.792], [6.405, 4.368, 21.734], [4.423, 8.061, 19.654], [8.158, 4.042, 23.544], [8.157, 9.293, 23.545], [4.655, 5.482, 22.027], [1.263, 5.528, 20.023], [10.207, 4.254, 16.776], [9.662, 8.616, 19.71], [9.906, 9.616, 21.729], [1.164, 1.6, 23.492], [8.156, 0.231, 22.019], [8.294, 3.29, 16.915], [1.067, 7.851, 16.58], [5.852, 5.638, 15.356], [9.909, 1.642, 21.538], [4.658, 1.6, 23.491], [2.904, 4.369, 21.734], [4.194, 4.854, 16.41], [6.354, 0.181, 13.95], [4.658, 0.23, 22.02], [4.331, 0.396, 19.738], [1.155, 4.04, 23.552], [6.445, 3.066, 17.582], [1.072, 8.255, 19.987], [6.407, 6.892, 21.542], [2.906, 8.146, 23.124], [8.662, 10.484, 19.86], [2.906, 2.893, 23.119], [2.436, 6.297, 13.699], [9.907, 2.896, 23.12], [8.561, 2.36, 15.118], [9.8, 1.64, 19.392], [1.152, 9.293, 23.546], [1.156, 5.48, 22.027], [0.04, 4.685, 18.726], [6.172, 6.053, 17.591], [2.909, 1.646, 21.532], [0.962, 2.954, 18.857], [2.508, 7.115, 19.435], [4.652, 4.04, 23.548], [5.076, 4.328, 18.15], [6.213, 7.127, 19.303], [9.91, 4.365, 21.733], [8.15, 1.603, 23.489], [1.042, 0.59, 19.834], [1.163, 6.852, 23.496], [1.155, 0.232, 22.019], [6.336, 8.765, 18.05], [2.911, 6.896, 21.54], [2.905, 9.62, 21.737], [9.906, 6.892, 21.542], [8.158, 6.852, 23.498], [8.768, 9.558, 15.308], [2.747, 1.627, 19.335], [6.405, 1.642, 21.533], [4.658, 9.29, 23.545], [6.408, 8.144, 23.124], [8.89, 3.587, 19.083], [2.708, 8.397, 17.866], [9.907, 8.148, 23.121], [4.494, 6.38, 13.771], [4.847, 5.504, 19.817], [6.405, 2.895, 23.117], [8.158, 5.482, 22.024], [4.657, 6.849, 23.502], [2.316, 7.716, 15.018], [3.427, 3.281, 18.447], [6.604, 7.558, 15.065], [7.91, 9.438, 13.397], [9.286, 1.493, 17.499], [3.135, 0.625, 14.56], [10.026, 0.727, 15.65], [7.751, 4.929, 15.75], [9.98, 8.748, 17.781], [6.529, 8.397, 12.218], [8.279, 7.152, 19.362], [4.946, 8.89, 14.107], [8.367, 4.607, 12.893], [9.779, 5.179, 14.615], [2.129, 4.031, 16.562], [8.127, 8.032, 16.611], [1.42, 2.297, 15.341], [0.764, 9.184, 12.185], [5.65, 4.009, 14.141], [9.882, 6.979, 15.846], [6.824, 2.284, 13.862], [5.071, 4.71, 12.084]]}, "notes_on_the_results": {"known_limit": "Where our DFT code holds a lanthanide's 4f shell in the core, it uses pslibrary's PAW files with an added f projector. That projector was set by agreement with VASP, so a repeat in VASP isn't wholly independent. "}, "run_times": ["melt and quench of 2 cells with the learned potential PET-MAD, 64 runs (164 atoms): 3,044 to 5,144 s each on 4 vCPUs (AMD EPYC).", "r²SCAN relaxation in our DFT code, 128 runs (164 atoms): 127 to 1,263 s each on 16 vCPUs (AMD EPYC, Intel Xeon).", "HSE06 single point in our DFT code, 4 runs (164 atoms): 567 to 900 s each on 16 vCPUs (AMD EPYC)."]}